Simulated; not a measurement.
{"property": "binding energies and charge levels of a defect pair", "host": "bixbyite In₂O₃", "formula": "In2O3", "space_group": "Ia-3", "defect": "Mg on a site of In next to Mo on a site of In", "symbol": "Mg_In–Mo_In", "method": "The defects' values and the gaps are calculated by DFT, and not measured. The main ones are the hybrid HSE06's, with PBE0's and r²SCAN's beside them where those were obtained. The program is the DFT code (and for some runs version 0.2.0), a plane-wave PAW code, at 420 eV, with one mean-value k-point in each supercell. In every functional the cell is held at r²SCAN's lattice, and the host's sites and the distances between them are r²SCAN's. At each charge r²SCAN relaxed many starts in the small cell (sites, bonds made or broken, spins and random moves), and the best of those in the main cell. HSE06 then relaxed the best few at the charges that might be stable, with further starts where a carrier might settle on one atom. PBE0, whose gap is wider, relaxed HSE06's lowest states again. Charged cells have Kumagai and Oba's correction (Phys. Rev. B 89, 195205), by our own code, with the static permittivity. Band edges are the perfect crystal's in the same functional, a hybrid's from a coarse mesh plus r²SCAN's change to a fine one, and they aren't shifted to the measured gap. As a check of the size, r²SCAN's lowest structures were relaxed again in the large cell. There is no spin–orbit coupling, dispersion term or vibrational energy. Each run's spin is collinear and fixed. Open shells with no net spin were tried only on dangling bonds in a covalent crystal, or where some moments had turned over by themselves. Holes on separate anions were mostly tried only with parallel spins, so their net spin is undecided.", "known_error": "Against 60 measured levels of pairs, most of them in Si and none a deep one in an oxide, this method's HSE06 missed by 0.09 eV on average and by at most 0.42, so close levels or spins may be in the wrong order, and 14 of the 60 came out metastable or at or beyond a band's edge. Against 18 measured binding energies HSE06 missed by 0.21 eV on average and by at most 0.74, nearly always binding too strongly. Other functionals' values weren't checked against measurements. Levels in wide-gap oxides and nitrides are probably less sure, since they move with the share of exact exchange. The large cell moved about 95% of r²SCAN's levels and bindings by 0.09 eV or less, though it tends to move a layered host's further. Searching 61 defects again, with three times the random moves, found a lower state in HSE06 for 5 of them, by 0.2 to 0.5 eV, and at 7 of 183 stable charges.", "definitions": "The two parts are nearest neighbours of their kinds of site, and an interstitial lies beside its partner or on an atom beside it. A binding energy is the separate parts' energy less the pair's, so it's positive where they attract. At a fixed charge the parts share it in the cheapest way that their counted states allow, which may leave a hole (h⁺) or an electron (e⁻) to the crystal. At a given Fermi level each has its own stable charge, and electrons come and go at that level. A neutral defect is the lowest of its neutral state and its charged ones with their carriers given to the crystal, at the band's edge or self-trapped. Each charge has the lowest sites, shape and spin that were found for it, so a level may join states on unlike sites. Levels are thermodynamic. Stable charges, structures and unlabelled values are HSE06's. A level at or just beyond an edge is of a localised state, and may lie inside the real gap, above all where HSE06's is too narrow. Another functional's values are for the same charges, from its own valence band, and may lie outside its own gap. They're left out where no such state was obtained in it, or its lowest isn't counted. A state isn't counted if a carrier has over 30% of its weight spread on the far half of the atoms, so shallow, hydrogen-like levels are missing, and such a donor or acceptor shows as charged across the gap. Nor is one in which the host breaks down at an extreme charge, by joining its anions with more holes than the parts bring or by further atoms leaving their sites, though most that have a milder charge's shape do count, as do most pairs with v_O at +2. Such states weren't searched in full. A state's energy is its cell's less the perfect cell's, with its electrons exchanged at the valence band's top and no reservoir for its atoms. Its nearest atoms are in Å from its middle. An atom's moment is the spin in its share of the cell, which can be a neighbour's dangling bond's. A small v is a vacancy.", "notes_with_values_in_HSE06_unless_they_name_another_method": ["Some of these results are doubtful; see the notes after them."], "band_gap_eV": {"HSE06": 2.6, "PBE0": 3.3, "r2SCAN": 1.66}, "binding_energies": {"at_fixed_charge": [{"reaction": "Mg_In(-1) + Mo_In(+3) → Mg_In–Mo_In(+2)", "binding_eV": {"HSE06": 1.22, "PBE0": 1.22, "r2SCAN": 1.23, "r2SCAN_in_the_large_cell": 1.2}}, {"reaction": "Mg_In(-1) + Mo_In(+2) → Mg_In–Mo_In(+1)", "binding_eV": {"HSE06": 0.86, "PBE0": 0.86, "r2SCAN": 0.85, "r2SCAN_in_the_large_cell": 0.84}}], "by_fermi_level_in_HSE06": [{"fermi_level": "the host's own trapped hole's", "reaction": "Mg_In(+1) + Mo_In(+3) + 2 e⁻ → Mg_In–Mo_In(+2)", "doubt": "Undecided, since in HSE06 it would move by -1.6 eV with the rearranged states that aren't counted.", "binding_eV": {"HSE06": 0.33}}, {"fermi_level": "mid-gap", "reaction": "Mg_In(-1) + Mo_In(+3) → Mg_In–Mo_In(+2)", "binding_eV": {"HSE06": 1.22}}, {"fermi_level": "the conduction band's bottom", "reaction": "Mg_In(-1) + Mo_In(+1) → Mg_In–Mo_In(+1) + e⁻", "binding_eV": {"HSE06": 0.57}}], "between_neutral_defects_in_HSE06": {"binding_eV": {"HSE06": 2.41}, "with_their_carriers_in_the_crystal": ["Mg_In–Mo_In(+1)", "Mo_In(+1)"]}}, "stable_charges_in_HSE06": [2, 1], "charge_transition_levels": [{"transition": "(+2/+1)", "above_valence_band_eV": {"HSE06": 1.98, "PBE0": 2.34, "r2SCAN": 1.45, "r2SCAN_in_the_large_cell": 1.43}, "below_conduction_band_in_HSE06_eV": 0.63}], "levels_at_or_just_beyond_an_edge_in_HSE06": [{"transition": "(+1/0)", "above_valence_band_eV": {"HSE06": 2.76, "PBE0": 3.13, "r2SCAN": 2.16}, "below_conduction_band_in_HSE06_eV": -0.16, "below_conduction_band_in_PBE0_eV": 0.17}], "parts_alone": {"Mg_In": {"stable_charges_in_HSE06": [1, 0, -1], "charge_transition_levels": [{"transition": "(+1/0)", "above_valence_band_eV": {"HSE06": 0.36, "PBE0": 0.74, "r2SCAN": -0.05, "r2SCAN_in_the_large_cell": -0.04}, "below_conduction_band_in_HSE06_eV": 2.25}, {"transition": "(0/-1)", "above_valence_band_eV": {"HSE06": 0.76, "PBE0": 1.14, "r2SCAN": 0.22, "r2SCAN_in_the_large_cell": 0.22}, "below_conduction_band_in_HSE06_eV": 1.84}]}, "Mo_In": {"stable_charges_in_HSE06": [3, 2, 1], "charge_transition_levels": [{"transition": "(+3/+2)", "above_valence_band_eV": {"HSE06": 1.62, "PBE0": 1.98, "r2SCAN": 1.06, "r2SCAN_in_the_large_cell": 1.08}, "below_conduction_band_in_HSE06_eV": 0.99}, {"transition": "(+2/+1)", "above_valence_band_eV": {"HSE06": 2.31, "PBE0": 2.69, "r2SCAN": 1.7, "r2SCAN_in_the_large_cell": 1.71}, "below_conduction_band_in_HSE06_eV": 0.29}]}}, "states": [{"method": "HSE06", "charge": 2, "stable_for_fermi_levels_eV": [0.0, 1.98], "net_spin_μB": 0, "structure": "One Mg lies on a 6-fold site of In, with 6 O at 2.04 to 2.54 Å. One Mo lies on a 6-fold site of In, with 6 O at 1.80 to 2.18 Å. Those two atoms are 3.48 Å apart.", "energy_eV": {"HSE06": 4314.455}, "of_which_Kumagai_Oba_correction_eV": 0.399, "nearest_atoms": ["Mg -1.17 -0.03 1.29", "Mo 1.17 0.03 -1.29", "O 0.62 1.19 -0.02", "O 2.55 -0.78 -0.37", "O 2.51 0.86 -2.29", "O 0.54 -1.07 -2.67", "O -2.49 -1.30 2.19", "O 0.00 -1.30 -0.20", "O -2.32 0.99 -0.17", "O 0.25 -0.90 2.59", "O -2.00 1.44 2.56", "O -0.04 1.42 -2.45"], "next_state_found": {"method": "HSE06", "higher_by_eV": {"HSE06": 0.07}, "net_spin_μB": 0, "structure": "One Mg lies on a 6-fold site of In, with 6 O at 2.01 to 2.51 Å. One Mo lies on a 6-fold site of In, with 6 O at 1.81 to 2.17 Å. Those two atoms are 3.45 Å apart."}}, {"method": "HSE06", "charge": 1, "stable_for_fermi_levels_eV": [1.98, 2.6], "net_spin_μB": 1, "structure": "One Mo lies on a 6-fold site of In, with 6 O at 1.81 to 2.20 Å. One Mg lies on a 6-fold site of In, with 6 O at 2.04 to 2.60 Å. Those two atoms are 3.45 Å apart. Its largest moments, in μB, are 0.81 on Mo.", "energy_eV": {"HSE06": 4316.431}, "of_which_Kumagai_Oba_correction_eV": 0.068, "nearest_atoms": ["Mo 1.16 0.05 -1.27", "Mg -1.16 -0.05 1.27", "O 0.68 1.26 -0.02", "O 0.56 -1.12 -2.69", "O 2.56 -0.86 -0.28", "O 2.55 0.93 -2.36", "O -2.49 -1.31 2.20", "O -2.31 1.00 -0.16", "O 0.26 -0.90 2.61", "O -0.07 -1.27 -0.16", "O -1.99 1.44 2.56", "O -0.09 1.42 -2.46"], "next_state_found": {"method": "HSE06", "higher_by_eV": {"HSE06": 0.06}, "net_spin_μB": 1, "structure": "One Mo lies on a 6-fold site of In, with 6 O at 1.82 to 2.20 Å. One Mg lies on a 6-fold site of In, with 6 O at 2.02 to 2.56 Å. Those two atoms are 3.43 Å apart. Its largest moments, in μB, are 0.81 on Mo."}}, {"method": "HSE06", "charge": 0, "stable_for_fermi_levels_eV": null, "net_spin_μB": 2, "structure": "One Mo lies on a 6-fold site of In, with 6 O at 1.95 to 2.11 Å. One Mg lies on a 6-fold site of In, with 6 O at 2.05 to 2.49 Å. Those two atoms are 3.40 Å apart. Its largest moments, in μB, are 1.62 on Mo.", "energy_eV": {"HSE06": 4319.19}, "of_which_Kumagai_Oba_correction_eV": 0}], "search": {"charges_tried": [-2, -1, 0, 1, 2, 3, 4], "r2SCAN_relaxations_in_the_small_cell": 377, "r2SCAN_relaxations_in_the_main_cell": 22, "HSE06_relaxations": 9}, "host_crystal": {"lattice": "relaxed in r²SCAN", "primitive_cell_Å": ["5.0785 5.0785 5.0785", "5.0785 -5.0785 -5.0785", "-5.0785 5.0785 -5.0785"], "atoms_Å": ["In 0.0000 0.0000 0.0000", "In 0.0000 5.0785 0.0000", "In 0.0000 0.0000 -5.0785", "In 5.0785 0.0000 0.0000", "In -2.1945 5.0785 -2.5393", "In 7.2731 0.0000 -2.5393", "In 2.1945 0.0000 -2.5393", "In 2.8840 5.0785 -2.5393", "In 2.5393 2.8840 0.0000", "In 2.5393 2.1945 -5.0785", "In 7.6178 2.1945 0.0000", "In -2.5393 2.8840 -5.0785", "In 0.0000 2.5393 -7.2731", "In 5.0785 2.5393 2.1945", "In 5.0785 2.5393 -2.8840", "In 0.0000 2.5393 -2.1945", "O 0.9685 1.4232 -3.7361", "O 4.1100 3.6553 -1.3424", "O -0.9685 3.6553 -3.7361", "O 6.0471 1.4232 -1.3424", "O 0.9685 8.7339 -1.3424", "O 4.1100 -3.6553 -3.7361", "O -0.9685 6.5017 -1.3424", "O 6.0471 -1.4232 -3.7361", "O 1.3424 6.0471 -3.6553", "O 3.7361 -0.9685 -1.4232", "O 1.3424 4.1100 -1.4232", "O 3.7361 0.9685 -3.6553", "O 3.7361 6.0471 3.6553", "O 1.3424 -0.9685 -8.7339", "O 3.7361 4.1100 1.4232", "O 1.3424 0.9685 -6.5017", "O 1.4232 6.4210 0.9685", "O 3.6553 -1.3424 -6.0471", "O 3.6553 6.4210 -0.9685", "O 1.4232 -1.3424 -4.1100", "O 3.6553 3.7361 -4.1100", "O 1.4232 1.3424 -0.9685", "O 1.4232 3.7361 -6.0471", "O 3.6553 1.3424 0.9685"], "static_permittivity_in_r2SCAN_xx_yy_zz": [10.5, 10.5, 10.5], "supercells": {"small": {"atoms": 80, "nearest_image_Å": 10.2}, "main": {"atoms": 160, "nearest_image_Å": 14.4, "matrix": [[-1, 1, 0], [-1, -1, -2], [-1, -2, -1]], "k_point": [-0.02, 0.52, -0.25]}, "large": {"atoms": 320, "nearest_image_Å": 17.6}}}, "notes_on_the_results": {"notes_with_values_in_HSE06_unless_they_name_another_method": ["Mg_In(+1) has a state in which atoms of the host have joined or left their sites to take the further holes, which isn't counted. It would lie under the less positive charges for a Fermi level below 1.19 eV. The state that is given lies 1.26 eV above it.", "Mg_In(+2) has a state in which atoms of the host have joined or left their sites to take the further holes, which isn't counted. It would lie under the less positive charges for a Fermi level below 0.95 eV.", "In HSE06 the host traps a hole by itself, 0.11 eV from the band's edge, so a further one that a defect holds no more than 0.05 eV deeper isn't counted."]}, "run_times": ["search of many r²SCAN relaxations, four at a time, in the small cell, 11 runs (80 atoms): 680 to 2,252 s each on 16 vCPUs (AMD EPYC).", "r²SCAN relaxation, in the main cell, 23 runs: 64 to 258 s each on 8 vCPUs (AMD EPYC, Intel Xeon).", "HSE06 band edges, in the primitive cell (40 atoms): 15 s on 32 vCPUs (AMD EPYC).", "r²SCAN band edges, in the primitive cell, 2 runs (40 atoms): 7 to 12 s each on 32 vCPUs (AMD EPYC).", "HSE06 relaxation, in the main cell, 10 runs: 6 to 29 s each on one H100.", "r²SCAN relaxation, in the large cell: 54 s on 32 vCPUs (AMD EPYC).", "r²SCAN relaxation, in the large cell, 4 runs: 7 to 22 s each on one H100.", "PBE0 relaxation, in the main cell, 5 runs: 6 to 12 s each on one H100.", "PBE0 band edges, in the primitive cell (40 atoms): 12 s on 32 vCPUs (AMD EPYC)."]}